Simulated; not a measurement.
{"formula": "RbTlCoBr4", "space_group": "P2_1/m", "property": "relaxed structure and formation energy", "method": {"name": "r²SCAN+U+rVV10 (U = 2.3 eV on Co)", "program": "our DFT code", "known_error": "On oxides and halides with a U in our tests, it missed measured formation enthalpies by 0.03 eV per atom and volumes by 2% on average. Its competing phases and elements may have used any of our builds. Put on one zero, their energies agreed within 0.13 meV per atom in nine of ten, but about one magnetic run in fifty ended in another state."}, "notes": ["A learned potential took the relaxation's first steps, and DFT finished it. No distortion of lower symmetry was looked for, except any that an order of spins or orbitals brings, so the crystal may be unstable against one.", "The values with spin–orbit coupling rest on a further run, with no atom moved and the spins started along c. All the others leave it out. In our tests on six compounds, our DFT code and VASP differed by 0.01 eV per atom on average in the coupling's effect on the formation energy.", "The hull is built from a list of measured and predicted phases of these elements, in the same method. Most of those were relaxed by a learned potential and then loosely by DFT, which in a few left the potential's cell as it was.", "The energies of the metals with a U, and of O₂, F₂ and Cl₂, each have a shift that is fitted to measured formation enthalpies.", "A label such as Br1 counts that element's sites, in the structure's order.", "The formation energy is relative to bcc Rb, hcp Tl, Co's fitted energy and solid Br₂.", "Our list of phases has no other structure of this formula, so none was compared.", "Its gap is called direct or indirect in the zone of the magnetic cell, which is twice as large as the crystal's primitive cell and folds its bands.", "In our tests on five chlorides and bromides, the gap in r²SCAN with a U was up to 1.5 eV too narrow.", "r²SCAN+U+rVV10 can choose the wrong magnetic order, or give one to a crystal that really has none."], "caution": "Some of these results are doubtful; see the notes after them.", "structure": {"cell": {"a": 7.079, "b": 7.313, "c": 9.435, "beta": 109.57}, "sites": [["Rb", "2e", 0.1992, 0.25, 0.035], ["Tl", "2e", 0.2938, 0.25, 0.5829], ["Co", "2e", 0.7995, 0.25, 0.2226], ["Br", "2e", 0.5746, 0.25, 0.3641], ["Br", "2e", 0.6417, 0.25, 0.951], ["Br", "4f", 0.0255, -0.0059, 0.291]], "relaxed_in": "r²SCAN+U+rVV10 (U = 2.3 eV on Co)", "before_relaxation": {"source": "a calculated one from the Alexandria database", "space_group": "P2_1/m", "cell": {"a": 7.453, "b": 7.517, "c": 9.581, "beta": 107.72}, "sites": [["Rb", "2e", 0.2159, 0.25, 0.0423], ["Tl", "2e", 0.2682, 0.25, 0.5621], ["Co", "2e", 0.7897, 0.25, 0.2158], ["Br", "2e", 0.5817, 0.25, 0.363], ["Br", "2e", 0.6438, 0.25, 0.9557], ["Br", "4f", 0.0013, 0.0007, 0.2807]]}}, "values": {"formation_energy_eV_per_atom": -1.14, "energy_above_hull_meV_per_atom": 8, "band_gap_eV": 3.09, "gap_is_direct": false, "least_direct_gap_eV": 3.12, "density_g_per_cm3": 4.82, "volume_Å3_per_atom": 32.87, "magnetic_order": "antiferromagnetic", "kind_of_order_is_decided_in_this_method": true, "net_moment_μB_per_formula_unit": 0.0, "formation_energy_with_spin_orbit_eV_per_atom": -1.112, "band_gap_with_spin_orbit_eV": 3.04, "dimensions_of_bonding": 3, "is_polar": false, "nearest_neighbours_Å": {"Co–Br": 2.4, "Tl–Br": 3.31, "Rb–Br": 3.34}, "neighbours": {"Rb": "9 Br at 3.34 to 3.82 Å and 1 Co at 3.81 Å", "Tl": "8 Br at 3.31 to 3.76 Å", "Co": "4 Br (1 at 2.40, 2 at 2.41 and 1 at 2.43 Å) [CoBr₄ tetrahedron, angles 102 to 116°]", "Br1": "1 Co at 2.40 Å, 3 Tl (1 at 3.31 and 2 at 3.76 Å) and 1 Rb at 3.34 Å", "Br2": "1 Co at 2.43 Å, 4 Rb (1 at 3.48, 1 at 3.76 and 2 at 3.82 Å) and 1 Tl at 3.52 Å", "Br3": "1 Co at 2.41 Å, 2 Tl at 3.35 and 3.39 Å and 2 Rb at 3.45 and 3.58 Å"}, "shortest_distances_of_other_pairs_Å": {"Tl–Co": 3.98}, "lowest_mixture_of_other_formulas": [{"formula": "Rb2CoBr4", "space_group": "P2_1/m", "share_of_atoms": 0.5, "formation_energy_eV_per_atom": -1.459, "structure_is_by_analogy": true}, {"formula": "Tl3CoBr5", "space_group": "I4/mcm", "share_of_atoms": 0.429, "formation_energy_eV_per_atom": -0.864, "structure_is_by_analogy": true}, {"formula": "CoBr2", "space_group": "P-3m1", "share_of_atoms": 0.071, "formation_energy_eV_per_atom": -0.68}], "energy_above_that_mixture_meV_per_atom": 8}, "notes_on_the_results": {"notes": ["Through its 8 Br, Tl shares edges with 4 Tl and 3 Co, and corners with 2 Tl and 2 Co. Through its 4 Br, Co shares edges with 3 Tl, and corners with 2 Tl. That count leaves out Rb.", "Occupations of the d shells' natural orbitals, out of 1 for each spin, with U = 2.3 eV on Co: Co, majority 1.00 × 5 and minority 0.99 × 2, 0.13, 0.12, 0.11.", "The electrons with a U may settle in several states, and this is the lowest that a search found in this cell."]}, "run_times": {"relaxation_and_ground_state": ["The learned potential PET-OMat, first guess at the structure, which DFT may not use (14 atoms): 11 s on 4 vCPUs (Intel Xeon).", "Our DFT code, r²SCAN+U+rVV10 single point, 12 runs (spin-polarised): from 7 s to 20 s (both of those: 28 atoms, 12 k-points, light settings) on 16 vCPUs, summing to 2.5 min.", "Our DFT code, r²SCAN+U+rVV10 single point, 6 runs (14 atoms, 24 k-points): from 11 s (light settings) to 25 s (spin-polarised, light settings) on 4 vCPUs (Intel Xeon), summing to 2.1 min.", "Our DFT code, r²SCAN+U+rVV10 search for the lowest filling of the orbitals, 2 runs (spin-polarised, light settings): 66 s (28 atoms, 3 k-points) and 2.7 min (14 atoms, 6 k-points) on 4 vCPUs (Intel Xeon).", "Our DFT code, r²SCAN+U+rVV10 relaxation, 6 runs (spin-polarised): from 17 s (14 atoms, 24 k-points, 2 steps) to 1.7 min (14 atoms, 108 k-points, 2 steps) on 16 vCPUs (Intel Xeon), summing to 5.0 min.", "Our DFT code, r²SCAN+U+rVV10 single point with band energies, 4 runs (28 atoms, spin-polarised): from 37 s (9 k-points, bands at 15 k-points) to 84 s (54 k-points, bands at 52 k-points) on 16 vCPUs, summing to 4.6 min.", "Our DFT code, r²SCAN+U+rVV10+SOC single point with band energies (28 atoms, 9 k-points, bands at 15 k-points): 1.7 min on 16 vCPUs (Intel Xeon).", "Together these used 4.1 vCPU-hours."]}}